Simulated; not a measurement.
{"material": "amorphous Ta₀.₈Mg₀.₂O₁.₃₄N₀.₅₇ on GaN", "family": "amorphous insulators on GaN and silicon carbide", "design": {"channel": "GaN", "host": "Ta", "guest": "Mg", "share": 0.2, "nitrogen": 0.3}, "what": "one periodic stack of amorphous Ta₀.₈Mg₀.₂O₁.₃₄N₀.₅₇ and GaN(0001), with two interfaces", "formula": "Ga120Mg8Ta30H18N144O56", "method": "Quenched from the melt with the learned potential PET-MAD, and partly relaxed in r²SCAN with the channel's inner planes held. The barriers use this stack's line-up, HSE06 edges for the channel, and dielectric-dependent PBE0 edges for the vibrating glass. The channel is two mirrored halves, whose backs are capped with hydrogen and face each other across a gap.", "check_against_measurements": {"summary": "Barriers for holes were compared with 18 photoemission values from three groups, mostly of simple oxides on GaN. A change of insulator within one group's values was 0.63 eV off, against 1.03 eV for predicting no change, but among the metal oxides alone it was hardly better than predicting no change. Barriers for electrons failed the same check (1.6 eV off, no better than no change), and oxynitrides, the interface's own dipole and the other properties are unchecked.", "properties": {"barrier for holes": {"bar": "missed, with an error in a change of 0.63 eV, where 0.5 was allowed and predicting no change gives 1.03", "least_change_taken_as_resolved": "0.65 eV"}}, "failed": {"barrier for electrons": "an error in a change of 1.63 eV, against a bar of 0.50 and 1.60 for predicting no change"}}, "known_limit": "Against 12 measured cases on GaN and SiC, ten of this method's conduction edges were within about 0.8 eV, as often high as low. MgO's was about 3 eV too low, and that of an oxide of Al and Ti 1.5 eV too high. So a change in the barrier for electrons between insulators was no better than predicting none.", "caveats": ["By our own rule, a cell is partly crystallised if its cations' strongest Bragg peak is over half a perfect crystal's. Glassy ones have 0.15 to 0.4 of it, and some lie between.", "The hybrid's gaps of these glasses can miss those of real films by about 2 eV either way. Silica's is 9.9 eV against a measured 8.9 (Afanas'ev and Stesmans, 2000), and MgO's barriers on GaN are 2.3 eV for holes and 0.1 for electrons, against a measured 1.2 and 2.8 (Supardan and colleagues, 2019)."], "against_photoemission": "This very pair wasn't compared. In the check's Ta₂O₅ on GaN, the insulator's conduction edge over the channel's valence edge is 0.78 eV above one group's measured value, and the barrier for holes is 0.44 eV above one group's measured value. Nitrogen moves the valence edge, and this design may miss by another amount.", "quench_ps": 13.8, "partly_crystallised": false, "strongest_bragg_peak_of_the_cations": 0.32, "barriers_ev": {"electrons": 0.583, "holes": 0.176}, "r2scan_gap_at_one_k_point_ev": 2.222, "largest_force_left_ev_angstrom": 0.112, "structure_from_learned_potential": {"lattice_angstrom": [[9.567, 5.524, 0.0], [-9.567, 5.524, 0.0], [0.0, 0.0, 46.701]], "sites_fractional": [["Ga", 0.9968, 0.5001, 0.6001], ["Ga", 0.1683, 0.8364, 0.6002], ["Ga", 0.0023, 0.0063, 0.6011], ["Ga", 0.1634, 0.3365, 0.5964], ["Ga", 0.3335, 0.6661, 0.6016], ["Ga", 0.3307, 0.1726, 0.6008], ["Ga", 0.5007, 0.5026, 0.6011], ["Ga", 0.6691, 0.8354, 0.6013], ["Ga", 0.4981, 0.0029, 0.6013], ["Ga", 0.6634, 0.3343, 0.6005], ["Ga", 0.8348, 0.6717, 0.6027], ["Ga", 0.8324, 0.1714, 0.5992], ["N", 0.1685, 0.6686, 0.5869], ["N", 0.333, 0.0051, 0.5874], ["N", 0.1654, 0.1686, 0.5857], ["N", 0.3357, 0.5035, 0.5863], ["N", 0.501, 0.8362, 0.5885], ["N", 0.498, 0.3367, 0.5869], ["N", 0.6683, 0.6695, 0.5875], ["N", 0.8332, 0.0024, 0.5879], ["N", 0.6626, 0.1668, 0.5868], ["N", 0.8297, 0.5017, 0.5875], ["N", 0.0025, 0.8396, 0.5874], ["N", 0.9956, 0.3357, 0.5849], ["Ga", 0.1672, 0.6668, 0.5453], ["Ga", 0.3332, 0.0006, 0.5454], ["Ga", 0.1665, 0.166, 0.5445], ["Ga", 0.3348, 0.5014, 0.5448], ["Ga", 0.5001, 0.8338, 0.5458], ["Ga", 0.4997, 0.3339, 0.5452], ["Ga", 0.6673, 0.6668, 0.5456], ["Ga", 0.8334, 1.0, 0.5454], ["Ga", 0.6657, 0.1666, 0.5451], ["Ga", 0.8327, 0.5005, 0.5456], ["Ga", 0.0001, 0.834, 0.5456], ["Ga", 0.9988, 0.3338, 0.544], ["N", 0.0, 0.5, 0.5315], ["N", 0.1667, 0.8333, 0.5315], ["N", 0.0, 0.0, 0.5315], ["N", 0.1667, 0.3333, 0.5315], ["N", 0.3333, 0.6667, 0.5315], ["N", 0.3333, 0.1667, 0.5315], ["N", 0.5, 0.5, 0.5315], ["N", 0.6667, 0.8333, 0.5315], ["N", 0.5, 0.0, 0.5315], ["N", 0.6667, 0.3333, 0.5315], ["N", 0.8333, 0.6667, 0.5315], ["N", 0.8333, 0.1667, 0.5315], ["Ga", 0.0, 0.5, 0.4896], ["Ga", 0.1667, 0.8333, 0.4896], ["Ga", 0.0, 0.0, 0.4896], ["Ga", 0.1667, 0.3333, 0.4896], ["Ga", 0.3333, 0.6667, 0.4896], ["Ga", 0.3333, 0.1667, 0.4896], ["Ga", 0.5, 0.5, 0.4896], ["Ga", 0.6667, 0.8333, 0.4896], ["Ga", 0.5, 0.0, 0.4896], ["Ga", 0.6667, 0.3333, 0.4896], ["Ga", 0.8333, 0.6667, 0.4896], ["Ga", 0.8333, 0.1667, 0.4896], ["N", 0.1667, 0.6667, 0.4759], ["N", 0.3333, 1.0, 0.4759], ["N", 0.1667, 0.1667, 0.4759], ["N", 0.3333, 0.5, 0.4759], ["N", 0.5, 0.8333, 0.4759], ["N", 0.5, 0.3333, 0.4759], ["N", 0.6667, 0.6667, 0.4759], ["N", 0.8333, 1.0, 0.4759], ["N", 0.6667, 0.1667, 0.4759], ["N", 0.8333, 0.5, 0.4759], ["N", 0.0, 0.8333, 0.4759], ["N", 1.0, 0.3333, 0.4759], ["Ga", 0.1667, 0.6667, 0.434], ["Ga", 0.3333, 1.0, 0.434], ["Ga", 0.1667, 0.1667, 0.434], ["Ga", 0.3333, 0.5, 0.434], ["Ga", 0.5, 0.8333, 0.434], ["Ga", 0.5, 0.3333, 0.434], ["Ga", 0.6667, 0.6667, 0.434], ["Ga", 0.8333, 1.0, 0.434], ["Ga", 0.6667, 0.1667, 0.434], ["Ga", 0.8333, 0.5, 0.434], ["Ga", 0.0, 0.8333, 0.434], ["Ga", 1.0, 0.3333, 0.434], ["N", 0.0, 0.5, 0.4202], ["N", 0.1667, 0.8333, 0.4202], ["N", 0.0, 0.0, 0.4202], ["N", 0.1667, 0.3333, 0.4202], ["N", 0.3333, 0.6667, 0.4202], ["N", 0.3333, 0.1667, 0.4202], ["N", 0.5, 0.5, 0.4202], ["N", 0.6667, 0.8333, 0.4202], ["N", 0.5, 0.0, 0.4202], ["N", 0.6667, 0.3333, 0.4202], ["N", 0.8333, 0.6667, 0.4202], ["N", 0.8333, 0.1667, 0.4202], ["Ga", 0.0, 0.5, 0.3783], ["Ga", 0.1667, 0.8333, 0.3783], ["Ga", 0.0, 0.0, 0.3783], ["Ga", 0.1667, 0.3333, 0.3783], ["Ga", 0.3333, 0.6667, 0.3783], ["Ga", 0.3333, 0.1667, 0.3783], ["Ga", 0.5, 0.5, 0.3783], ["Ga", 0.6667, 0.8333, 0.3783], ["Ga", 0.5, 0.0, 0.3783], ["Ga", 0.6667, 0.3333, 0.3783], ["Ga", 0.8333, 0.6667, 0.3783], ["Ga", 0.8333, 0.1667, 0.3783], ["N", 0.1667, 0.6667, 0.3646], ["N", 0.3333, 1.0, 0.3646], ["N", 0.1667, 0.1667, 0.3646], ["N", 0.3333, 0.5, 0.3646], ["N", 0.5, 0.8333, 0.3646], ["N", 0.5, 0.3333, 0.3646], ["N", 0.6667, 0.6667, 0.3646], ["N", 0.8333, 1.0, 0.3646], ["N", 0.6667, 0.1667, 0.3646], ["N", 0.8333, 0.5, 0.3646], ["N", 0.0, 0.8333, 0.3646], ["N", 1.0, 0.3333, 0.3646], ["H", 0.3333, 1.0, 0.3428], ["H", 0.1667, 0.1667, 0.3428], ["H", 0.3333, 0.5, 0.3428], ["H", 0.5, 0.8333, 0.3428], ["H", 0.6667, 0.6667, 0.3428], ["H", 0.6667, 0.1667, 0.3428], ["H", 0.8333, 0.5, 0.3428], ["H", 0.0, 0.8333, 0.3428], ["H", 1.0, 0.3333, 0.3428], ["Ga", 0.0037, 0.4974, 0.0005], ["Ga", 0.1752, 0.8401, 0.9993], ["Ga", 0.0043, 0.003, 0.002], ["Ga", 0.1674, 0.3321, 0.9999], ["Ga", 0.3406, 0.6681, 0.9983], ["Ga", 0.3408, 0.1738, 0.002], ["Ga", 0.5044, 0.5045, 0.0029], ["Ga", 0.6716, 0.8348, 0.0007], ["Ga", 0.5022, 0.0054, 0.9989], ["Ga", 0.6734, 0.3379, 0.0025], ["Ga", 0.8395, 0.6689, 0.0013], ["Ga", 0.8296, 0.1599, 0.9957], ["N", 0.1716, 0.6686, 0.012], ["N", 0.3373, 0.0049, 0.0144], ["N", 0.1721, 0.1693, 0.0146], ["N", 0.3333, 0.4994, 0.014], ["N", 0.5043, 0.8383, 0.0129], ["N", 0.5064, 0.3384, 0.0154], ["N", 0.6738, 0.6694, 0.0148], ["N", 0.8362, 0.0021, 0.0137], ["N", 0.6707, 0.1686, 0.0129], ["N", 0.8412, 0.5044, 0.015], ["N", 0.0054, 0.835, 0.0138], ["N", 0.9969, 0.3271, 0.0125], ["Ga", 0.1675, 0.6671, 0.0547], ["Ga", 0.334, 0.0004, 0.0558], ["Ga", 0.1677, 0.1675, 0.056], ["Ga", 0.3325, 0.4999, 0.0556], ["Ga", 0.5003, 0.8342, 0.055], ["Ga", 0.5008, 0.3338, 0.0566], ["Ga", 0.6681, 0.6674, 0.0563], ["Ga", 0.8334, 0.001, 0.0554], ["Ga", 0.6677, 0.1661, 0.055], ["Ga", 0.8348, 0.501, 0.0563], ["Ga", 0.0012, 0.8336, 0.0557], ["Ga", 0.9985, 0.3312, 0.0548], ["N", 0.0, 0.5, 0.0693], ["N", 0.1667, 0.8333, 0.0693], ["N", 0.0, 0.0, 0.0693], ["N", 0.1667, 0.3333, 0.0693], ["N", 0.3333, 0.6667, 0.0693], ["N", 0.3333, 0.1667, 0.0693], ["N", 0.5, 0.5, 0.0693], ["N", 0.6667, 0.8333, 0.0693], ["N", 0.5, 0.0, 0.0693], ["N", 0.6667, 0.3333, 0.0693], ["N", 0.8333, 0.6667, 0.0693], ["N", 0.8333, 0.1667, 0.0693], ["Ga", 0.0, 0.5, 0.1112], ["Ga", 0.1667, 0.8333, 0.1112], ["Ga", 0.0, 0.0, 0.1112], ["Ga", 0.1667, 0.3333, 0.1112], ["Ga", 0.3333, 0.6667, 0.1112], ["Ga", 0.3333, 0.1667, 0.1112], ["Ga", 0.5, 0.5, 0.1112], ["Ga", 0.6667, 0.8333, 0.1112], ["Ga", 0.5, 0.0, 0.1112], ["Ga", 0.6667, 0.3333, 0.1112], ["Ga", 0.8333, 0.6667, 0.1112], ["Ga", 0.8333, 0.1667, 0.1112], ["N", 0.1667, 0.6667, 0.1249], ["N", 0.3333, 1.0, 0.1249], ["N", 0.1667, 0.1667, 0.1249], ["N", 0.3333, 0.5, 0.1249], ["N", 0.5, 0.8333, 0.1249], ["N", 0.5, 0.3333, 0.1249], ["N", 0.6667, 0.6667, 0.1249], ["N", 0.8333, 1.0, 0.1249], ["N", 0.6667, 0.1667, 0.1249], ["N", 0.8333, 0.5, 0.1249], ["N", 0.0, 0.8333, 0.1249], ["N", 1.0, 0.3333, 0.1249], ["Ga", 0.1667, 0.6667, 0.1668], ["Ga", 0.3333, 1.0, 0.1668], ["Ga", 0.1667, 0.1667, 0.1668], ["Ga", 0.3333, 0.5, 0.1668], ["Ga", 0.5, 0.8333, 0.1668], ["Ga", 0.5, 0.3333, 0.1668], ["Ga", 0.6667, 0.6667, 0.1668], ["Ga", 0.8333, 1.0, 0.1668], ["Ga", 0.6667, 0.1667, 0.1668], ["Ga", 0.8333, 0.5, 0.1668], ["Ga", 0.0, 0.8333, 0.1668], ["Ga", 1.0, 0.3333, 0.1668], ["N", 0.0, 0.5, 0.1805], ["N", 0.1667, 0.8333, 0.1805], ["N", 0.0, 0.0, 0.1805], ["N", 0.1667, 0.3333, 0.1805], ["N", 0.3333, 0.6667, 0.1805], ["N", 0.3333, 0.1667, 0.1805], ["N", 0.5, 0.5, 0.1805], ["N", 0.6667, 0.8333, 0.1805], ["N", 0.5, 0.0, 0.1805], ["N", 0.6667, 0.3333, 0.1805], ["N", 0.8333, 0.6667, 0.1805], ["N", 0.8333, 0.1667, 0.1805], ["Ga", 0.0, 0.5, 0.2225], ["Ga", 0.1667, 0.8333, 0.2225], ["Ga", 0.0, 0.0, 0.2225], ["Ga", 0.1667, 0.3333, 0.2225], ["Ga", 0.3333, 0.6667, 0.2225], ["Ga", 0.3333, 0.1667, 0.2225], ["Ga", 0.5, 0.5, 0.2225], ["Ga", 0.6667, 0.8333, 0.2225], ["Ga", 0.5, 0.0, 0.2225], ["Ga", 0.6667, 0.3333, 0.2225], ["Ga", 0.8333, 0.6667, 0.2225], ["Ga", 0.8333, 0.1667, 0.2225], ["N", 0.1667, 0.6667, 0.2362], ["N", 0.3333, 1.0, 0.2362], ["N", 0.1667, 0.1667, 0.2362], ["N", 0.3333, 0.5, 0.2362], ["N", 0.5, 0.8333, 0.2362], ["N", 0.5, 0.3333, 0.2362], ["N", 0.6667, 0.6667, 0.2362], ["N", 0.8333, 1.0, 0.2362], ["N", 0.6667, 0.1667, 0.2362], ["N", 0.8333, 0.5, 0.2362], ["N", 0.0, 0.8333, 0.2362], ["N", 1.0, 0.3333, 0.2362], ["H", 0.3333, 1.0, 0.258], ["H", 0.1667, 0.1667, 0.258], ["H", 0.3333, 0.5, 0.258], ["H", 0.5, 0.8333, 0.258], ["H", 0.6667, 0.6667, 0.258], ["H", 0.6667, 0.1667, 0.258], ["H", 0.8333, 0.5, 0.258], ["H", 0.0, 0.8333, 0.258], ["H", 1.0, 0.3333, 0.258], ["N", 0.009, 0.5113, 0.6406], ["Ta", 0.351, 0.8415, 0.6699], ["N", 0.3198, 0.8889, 0.9057], ["O", 0.2154, 0.3482, 0.801], ["O", 0.6104, 0.943, 0.8337], ["O", 0.8407, 0.0644, 0.6883], ["O", 0.7613, 0.3673, 0.8588], ["O", 0.617, 0.3017, 0.639], ["N", 0.525, 0.8523, 0.7597], ["N", 0.2045, 0.3714, 0.6906], ["O", 0.3378, 0.9954, 0.687], ["N", 0.7038, 0.7892, 0.9072], ["O", 0.3472, 0.7483, 0.8288], ["Ta", 0.5321, 0.36, 0.9405], ["O", 0.0823, 0.0343, 0.798], ["Ta", 0.1033, 0.1562, 0.9342], ["O", 0.5117, 0.133, 0.8579], ["O", 0.5115, 0.5329, 0.6409], ["Ta", 0.449, 0.9585, 0.838], ["O", 0.2755, 0.2472, 0.7408], ["O", 0.1933, 0.8759, 0.9601], ["Ta", 0.5441, 0.6735, 0.9357], ["O", 0.7387, 0.4208, 0.803], ["O", 0.0132, 0.0047, 0.9629], ["Ta", 0.1531, 0.4803, 0.6616], ["Ta", 0.0985, 0.4223, 0.7264], ["Ta", 0.8172, 0.2064, 0.6768], ["O", 0.3002, 0.5431, 0.7369], ["O", 0.8192, 0.1899, 0.6378], ["N", 0.8845, 0.9217, 0.8508], ["O", 0.3099, 0.7978, 0.7283], ["Ta", 0.1258, 0.764, 0.8845], ["Mg", 0.5681, 0.2522, 0.7916], ["O", 0.1811, 0.8218, 0.6407], ["Mg", 0.797, 0.0577, 0.8523], ["O", 0.1871, 0.0483, 0.9224], ["O", 0.7235, 0.4449, 0.9093], ["Ta", 0.2736, 0.1091, 0.7161], ["O", 0.468, 0.9991, 0.6417], ["Ta", 0.0128, 0.6725, 0.6584], ["N", 0.0351, 0.5017, 0.809], ["Ta", 0.3605, 0.4484, 0.8859], ["O", 0.0116, 0.3017, 0.758], ["Ta", 0.3168, 0.7174, 0.9245], ["O", 0.5138, 0.6034, 0.809], ["O", 0.4993, 0.61, 0.7014], ["Ta", 0.4041, 0.4302, 0.8223], ["Ta", 0.8207, 0.7745, 0.8784], ["N", 0.4782, 0.2122, 0.9117], ["Ta", 0.1288, 0.7636, 0.7483], ["O", 0.9108, 0.2006, 0.8224], ["Ta", 0.8535, 0.5079, 0.9412], ["O", 0.9753, 0.6844, 0.6994], ["O", 0.7787, 0.1033, 0.9575], ["Ta", 0.1606, 0.7, 0.8217], ["O", 0.3758, 0.2179, 0.9622], ["O", 0.7679, 0.6152, 0.8538], ["N", 0.4784, 0.3909, 0.8594], ["O", 0.78, 0.8441, 0.7923], ["Mg", 0.8549, 0.9136, 0.6677], ["O", 0.4758, 0.0294, 0.9608], ["O", 0.2366, 0.8778, 0.8493], ["N", 0.9746, 0.3742, 0.6929], ["Ta", 0.0371, 0.3376, 0.7996], ["Ta", 0.3489, 0.0268, 0.9338], ["N", 0.0392, 0.616, 0.8576], ["Mg", 0.5909, 0.8058, 0.8005], ["O", 0.2868, 0.4587, 0.8504], ["N", 0.6906, 0.3806, 0.9625], ["N", 0.1493, 0.3413, 0.636], ["O", 0.1168, 0.6359, 0.9154], ["Ta", 0.7309, 0.989, 0.9236], ["N", 0.364, 0.6592, 0.9589], ["O", 0.1392, 0.2941, 0.9614], ["Ta", 0.8296, 0.6751, 0.7212], ["O", 0.6936, 0.4927, 0.7269], ["Ta", 0.9329, 0.8799, 0.8128], ["O", 0.9488, 0.7549, 0.7536], ["N", 0.8783, 0.7001, 0.6416], ["N", 0.978, 0.7873, 0.8994], ["O", 0.6451, 0.1924, 0.6894], ["Ta", 0.1704, 0.2063, 0.6602], ["Mg", 0.0219, 0.8563, 0.9418], ["O", 0.7253, 0.0745, 0.8909], ["O", 0.0132, 0.0462, 0.6413], ["O", 0.1913, 0.6655, 0.6824], ["Mg", 0.6159, 0.2942, 0.7208], ["O", 0.6793, 0.8055, 0.9622], ["Mg", 0.3808, 0.4152, 0.7144], ["O", 0.2197, 0.2983, 0.9048], ["Ta", 0.5828, 0.3078, 0.8767], ["O", 0.521, 0.4969, 0.9137], ["N", 0.4992, 0.8342, 0.689], ["O", 0.0695, 0.5666, 0.7386], ["Ta", 0.8535, 0.5211, 0.8331], ["O", 0.9725, 0.4661, 0.9608], ["O", 0.6752, 0.8275, 0.6425], ["N", 0.3211, 0.1901, 0.6422], ["Ta", 0.4235, 0.9633, 0.7628], ["O", 0.1191, 0.069, 0.6931], ["N", 0.4418, 0.2647, 0.6973], ["Ta", 0.4422, 0.7356, 0.7266], ["O", 0.5317, 0.8601, 0.9271], ["O", 0.7796, 0.7814, 0.7003], ["Mg", 0.2358, 0.1918, 0.7807], ["O", 0.5219, 0.5166, 0.9632], ["O", 0.9741, 0.7263, 0.8146], ["Ta", 0.4747, 0.1783, 0.663], ["O", 0.9383, 0.0752, 0.9145], ["N", 0.3849, 0.6223, 0.9016], ["O", 0.5453, 0.1563, 0.7521], ["N", 0.2518, 0.9735, 0.7445], ["O", 0.4223, 0.2985, 0.7988], ["N", 0.2161, 0.784, 0.7826], ["Ta", 0.5184, 0.679, 0.6621], ["N", 0.4509, 0.0307, 0.8017], ["O", 0.8781, 0.6708, 0.9599], ["N", 0.3468, 0.6604, 0.6438]]}, "structure_after_r2scan": {"lattice_angstrom": [[9.567, 5.524, 0.0], [-9.567, 5.524, 0.0], [0.0, 0.0, 46.701]], "sites_fractional": [["Ga", 0.9964, 0.4985, 0.6003], ["Ga", 0.1666, 0.8345, 0.6004], ["Ga", 0.0003, 0.0057, 0.6005], ["Ga", 0.1641, 0.3365, 0.5966], ["Ga", 0.3339, 0.6659, 0.6027], ["Ga", 0.3291, 0.1713, 0.6006], ["Ga", 0.5002, 0.5038, 0.602], ["Ga", 0.6673, 0.835, 0.6017], ["Ga", 0.4967, 0.0019, 0.6014], ["Ga", 0.6611, 0.3326, 0.6011], ["Ga", 0.8337, 0.6691, 0.6021], ["Ga", 0.8307, 0.1704, 0.5993], ["N", 0.1685, 0.6678, 0.5872], ["N", 0.3316, 0.0037, 0.5875], ["N", 0.1643, 0.1682, 0.5856], ["N", 0.3361, 0.5041, 0.5866], ["N", 0.4999, 0.8357, 0.5886], ["N", 0.4969, 0.3374, 0.5873], ["N", 0.6673, 0.6694, 0.5877], ["N", 0.8313, 0.0017, 0.5877], ["N", 0.6611, 0.1662, 0.5869], ["N", 0.8284, 0.4986, 0.5874], ["N", 0.0018, 0.8391, 0.5874], ["N", 0.9952, 0.334, 0.5852], ["Ga", 0.1675, 0.6667, 0.5455], ["Ga", 0.3331, 0.0005, 0.5455], ["Ga", 0.1665, 0.1661, 0.5445], ["Ga", 0.3351, 0.5018, 0.5451], ["Ga", 0.4998, 0.8335, 0.546], ["Ga", 0.4997, 0.3344, 0.5455], ["Ga", 0.667, 0.6668, 0.5458], ["Ga", 0.833, 0.9999, 0.5454], ["Ga", 0.6654, 0.1666, 0.5452], ["Ga", 0.8325, 0.4997, 0.5456], ["Ga", 0.0003, 0.834, 0.5456], ["Ga", 0.9989, 0.3337, 0.5442], ["N", 0.0, 0.5, 0.5315], ["N", 0.1667, 0.8333, 0.5315], ["N", 0.0, 0.0, 0.5315], ["N", 0.1667, 0.3333, 0.5315], ["N", 0.3333, 0.6667, 0.5315], ["N", 0.3333, 0.1667, 0.5315], ["N", 0.5, 0.5, 0.5315], ["N", 0.6667, 0.8333, 0.5315], ["N", 0.5, 0.0, 0.5315], ["N", 0.6667, 0.3333, 0.5315], ["N", 0.8333, 0.6667, 0.5315], ["N", 0.8333, 0.1667, 0.5315], ["Ga", 0.0, 0.5, 0.4896], ["Ga", 0.1667, 0.8333, 0.4896], ["Ga", 0.0, 0.0, 0.4896], ["Ga", 0.1667, 0.3333, 0.4896], ["Ga", 0.3333, 0.6667, 0.4896], ["Ga", 0.3333, 0.1667, 0.4896], ["Ga", 0.5, 0.5, 0.4896], ["Ga", 0.6667, 0.8333, 0.4896], ["Ga", 0.5, 0.0, 0.4896], ["Ga", 0.6667, 0.3333, 0.4896], ["Ga", 0.8333, 0.6667, 0.4896], ["Ga", 0.8333, 0.1667, 0.4896], ["N", 0.1667, 0.6667, 0.4759], ["N", 0.3333, 1.0, 0.4759], ["N", 0.1667, 0.1667, 0.4759], ["N", 0.3333, 0.5, 0.4759], ["N", 0.5, 0.8333, 0.4759], ["N", 0.5, 0.3333, 0.4759], ["N", 0.6667, 0.6667, 0.4759], ["N", 0.8333, 1.0, 0.4759], ["N", 0.6667, 0.1667, 0.4759], ["N", 0.8333, 0.5, 0.4759], ["N", 0.0, 0.8333, 0.4759], ["N", 1.0, 0.3333, 0.4759], ["Ga", 0.1667, 0.6667, 0.434], ["Ga", 0.3333, 1.0, 0.434], ["Ga", 0.1667, 0.1667, 0.434], ["Ga", 0.3333, 0.5, 0.434], ["Ga", 0.5, 0.8333, 0.434], ["Ga", 0.5, 0.3333, 0.434], ["Ga", 0.6667, 0.6667, 0.434], ["Ga", 0.8333, 1.0, 0.434], ["Ga", 0.6667, 0.1667, 0.434], ["Ga", 0.8333, 0.5, 0.434], ["Ga", 0.0, 0.8333, 0.434], ["Ga", 1.0, 0.3333, 0.434], ["N", 0.0, 0.5, 0.4202], ["N", 0.1667, 0.8333, 0.4202], ["N", 0.0, 0.0, 0.4202], ["N", 0.1667, 0.3333, 0.4202], ["N", 0.3333, 0.6667, 0.4202], ["N", 0.3333, 0.1667, 0.4202], ["N", 0.5, 0.5, 0.4202], ["N", 0.6667, 0.8333, 0.4202], ["N", 0.5, 0.0, 0.4202], ["N", 0.6667, 0.3333, 0.4202], ["N", 0.8333, 0.6667, 0.4202], ["N", 0.8333, 0.1667, 0.4202], ["Ga", 0.0, 0.5, 0.3783], ["Ga", 0.1667, 0.8333, 0.3783], ["Ga", 0.0, 0.0, 0.3783], ["Ga", 0.1667, 0.3333, 0.3783], ["Ga", 0.3333, 0.6667, 0.3783], ["Ga", 0.3333, 0.1667, 0.3783], ["Ga", 0.5, 0.5, 0.3783], ["Ga", 0.6667, 0.8333, 0.3783], ["Ga", 0.5, 0.0, 0.3783], ["Ga", 0.6667, 0.3333, 0.3783], ["Ga", 0.8333, 0.6667, 0.3783], ["Ga", 0.8333, 0.1667, 0.3783], ["N", 0.1667, 0.6667, 0.3646], ["N", 0.3333, 1.0, 0.3646], ["N", 0.1667, 0.1667, 0.3646], ["N", 0.3333, 0.5, 0.3646], ["N", 0.5, 0.8333, 0.3646], ["N", 0.5, 0.3333, 0.3646], ["N", 0.6667, 0.6667, 0.3646], ["N", 0.8333, 1.0, 0.3646], ["N", 0.6667, 0.1667, 0.3646], ["N", 0.8333, 0.5, 0.3646], ["N", 0.0, 0.8333, 0.3646], ["N", 1.0, 0.3333, 0.3646], ["H", 0.3333, 1.0, 0.3428], ["H", 0.1667, 0.1667, 0.3428], ["H", 0.3333, 0.5, 0.3428], ["H", 0.5, 0.8333, 0.3428], ["H", 0.6667, 0.6667, 0.3428], ["H", 0.6667, 0.1667, 0.3428], ["H", 0.8333, 0.5, 0.3428], ["H", 0.0, 0.8333, 0.3428], ["H", 1.0, 0.3333, 0.3428], ["Ga", 0.9999, 0.4927, 0.0004], ["Ga", 0.1717, 0.8353, 0.9993], ["Ga", 0.0016, 0.9983, 0.0026], ["Ga", 0.1636, 0.3267, 0.9994], ["Ga", 0.3367, 0.6634, 0.9982], ["Ga", 0.3376, 0.1691, 0.0021], ["Ga", 0.5022, 0.5003, 0.0026], ["Ga", 0.6679, 0.8303, 0.9994], ["Ga", 0.4986, 0.0003, 0.9984], ["Ga", 0.6712, 0.3346, 0.0019], ["Ga", 0.8376, 0.6649, 0.0012], ["Ga", 0.8258, 0.1547, 0.9956], ["N", 0.1683, 0.6641, 0.012], ["N", 0.3348, 0.0007, 0.0143], ["N", 0.1698, 0.1655, 0.0147], ["N", 0.3309, 0.4946, 0.0136], ["N", 0.5014, 0.834, 0.0126], ["N", 0.5041, 0.3346, 0.0152], ["N", 0.6716, 0.6664, 0.0142], ["N", 0.8324, 0.9971, 0.0135], ["N", 0.6675, 0.1644, 0.0126], ["N", 0.8383, 0.5006, 0.015], ["N", 0.0031, 0.8305, 0.0141], ["N", 0.9943, 0.3229, 0.0125], ["Ga", 0.1671, 0.6664, 0.0547], ["Ga", 0.3337, 0.9999, 0.0557], ["Ga", 0.1675, 0.1672, 0.056], ["Ga", 0.3321, 0.4992, 0.0554], ["Ga", 0.5001, 0.8337, 0.0547], ["Ga", 0.5007, 0.3335, 0.0564], ["Ga", 0.668, 0.6675, 0.0559], ["Ga", 0.8325, 0.0003, 0.0552], ["Ga", 0.6672, 0.1656, 0.0548], ["Ga", 0.8342, 0.5004, 0.0562], ["Ga", 0.0008, 0.8327, 0.0558], ["Ga", 0.9983, 0.3308, 0.0547], ["N", 0.0, 0.5, 0.0693], ["N", 0.1667, 0.8333, 0.0693], ["N", 0.0, 0.0, 0.0693], ["N", 0.1667, 0.3333, 0.0693], ["N", 0.3333, 0.6667, 0.0693], ["N", 0.3333, 0.1667, 0.0693], ["N", 0.5, 0.5, 0.0693], ["N", 0.6667, 0.8333, 0.0693], ["N", 0.5, 0.0, 0.0693], ["N", 0.6667, 0.3333, 0.0693], ["N", 0.8333, 0.6667, 0.0693], ["N", 0.8333, 0.1667, 0.0693], ["Ga", 0.0, 0.5, 0.1112], ["Ga", 0.1667, 0.8333, 0.1112], ["Ga", 0.0, 0.0, 0.1112], ["Ga", 0.1667, 0.3333, 0.1112], ["Ga", 0.3333, 0.6667, 0.1112], ["Ga", 0.3333, 0.1667, 0.1112], ["Ga", 0.5, 0.5, 0.1112], ["Ga", 0.6667, 0.8333, 0.1112], ["Ga", 0.5, 0.0, 0.1112], ["Ga", 0.6667, 0.3333, 0.1112], ["Ga", 0.8333, 0.6667, 0.1112], ["Ga", 0.8333, 0.1667, 0.1112], ["N", 0.1667, 0.6667, 0.1249], ["N", 0.3333, 1.0, 0.1249], ["N", 0.1667, 0.1667, 0.1249], ["N", 0.3333, 0.5, 0.1249], ["N", 0.5, 0.8333, 0.1249], ["N", 0.5, 0.3333, 0.1249], ["N", 0.6667, 0.6667, 0.1249], ["N", 0.8333, 1.0, 0.1249], ["N", 0.6667, 0.1667, 0.1249], ["N", 0.8333, 0.5, 0.1249], ["N", 0.0, 0.8333, 0.1249], ["N", 1.0, 0.3333, 0.1249], ["Ga", 0.1667, 0.6667, 0.1668], ["Ga", 0.3333, 1.0, 0.1668], ["Ga", 0.1667, 0.1667, 0.1668], ["Ga", 0.3333, 0.5, 0.1668], ["Ga", 0.5, 0.8333, 0.1668], ["Ga", 0.5, 0.3333, 0.1668], ["Ga", 0.6667, 0.6667, 0.1668], ["Ga", 0.8333, 1.0, 0.1668], ["Ga", 0.6667, 0.1667, 0.1668], ["Ga", 0.8333, 0.5, 0.1668], ["Ga", 0.0, 0.8333, 0.1668], ["Ga", 1.0, 0.3333, 0.1668], ["N", 0.0, 0.5, 0.1805], ["N", 0.1667, 0.8333, 0.1805], ["N", 0.0, 0.0, 0.1805], ["N", 0.1667, 0.3333, 0.1805], ["N", 0.3333, 0.6667, 0.1805], ["N", 0.3333, 0.1667, 0.1805], ["N", 0.5, 0.5, 0.1805], ["N", 0.6667, 0.8333, 0.1805], ["N", 0.5, 0.0, 0.1805], ["N", 0.6667, 0.3333, 0.1805], ["N", 0.8333, 0.6667, 0.1805], ["N", 0.8333, 0.1667, 0.1805], ["Ga", 0.0, 0.5, 0.2225], ["Ga", 0.1667, 0.8333, 0.2225], ["Ga", 0.0, 0.0, 0.2225], ["Ga", 0.1667, 0.3333, 0.2225], ["Ga", 0.3333, 0.6667, 0.2225], ["Ga", 0.3333, 0.1667, 0.2225], ["Ga", 0.5, 0.5, 0.2225], ["Ga", 0.6667, 0.8333, 0.2225], ["Ga", 0.5, 0.0, 0.2225], ["Ga", 0.6667, 0.3333, 0.2225], ["Ga", 0.8333, 0.6667, 0.2225], ["Ga", 0.8333, 0.1667, 0.2225], ["N", 0.1667, 0.6667, 0.2362], ["N", 0.3333, 1.0, 0.2362], ["N", 0.1667, 0.1667, 0.2362], ["N", 0.3333, 0.5, 0.2362], ["N", 0.5, 0.8333, 0.2362], ["N", 0.5, 0.3333, 0.2362], ["N", 0.6667, 0.6667, 0.2362], ["N", 0.8333, 1.0, 0.2362], ["N", 0.6667, 0.1667, 0.2362], ["N", 0.8333, 0.5, 0.2362], ["N", 0.0, 0.8333, 0.2362], ["N", 1.0, 0.3333, 0.2362], ["H", 0.3333, 1.0, 0.258], ["H", 0.1667, 0.1667, 0.258], ["H", 0.3333, 0.5, 0.258], ["H", 0.5, 0.8333, 0.258], ["H", 0.6667, 0.6667, 0.258], ["H", 0.6667, 0.1667, 0.258], ["H", 0.8333, 0.5, 0.258], ["H", 0.0, 0.8333, 0.258], ["H", 1.0, 0.3333, 0.258], ["N", 0.0089, 0.5051, 0.6405], ["Ta", 0.347, 0.8338, 0.6693], ["N", 0.3015, 0.8708, 0.9052], ["O", 0.1809, 0.3087, 0.8007], ["O", 0.5828, 0.9124, 0.8359], ["O", 0.832, 0.0651, 0.6896], ["O", 0.7445, 0.3445, 0.8598], ["O", 0.6081, 0.2955, 0.6393], ["N", 0.4977, 0.8306, 0.7607], ["N", 0.1854, 0.3584, 0.6911], ["O", 0.3279, 0.9871, 0.687], ["N", 0.6833, 0.7616, 0.9066], ["O", 0.3277, 0.7228, 0.8257], ["Ta", 0.5241, 0.3463, 0.9403], ["O", 0.0436, 0.9984, 0.7961], ["Ta", 0.0857, 0.1369, 0.9342], ["O", 0.4925, 0.1146, 0.8573], ["O", 0.5123, 0.5376, 0.6419], ["Ta", 0.4265, 0.9365, 0.8386], ["O", 0.2551, 0.2287, 0.7408], ["O", 0.1846, 0.8623, 0.96], ["Ta", 0.5273, 0.6525, 0.9341], ["O", 0.715, 0.3885, 0.8036], ["O", 0.0052, 0.9899, 0.9639], ["Ta", 0.1523, 0.4764, 0.6624], ["Ta", 0.0743, 0.4091, 0.7272], ["Ta", 0.807, 0.2044, 0.6767], ["O", 0.2731, 0.5239, 0.7383], ["O", 0.8147, 0.1865, 0.6379], ["N", 0.8594, 0.8887, 0.8505], ["O", 0.2844, 0.783, 0.7301], ["Ta", 0.1054, 0.7407, 0.8845], ["Mg", 0.5419, 0.2228, 0.7929], ["O", 0.1741, 0.8139, 0.6406], ["Mg", 0.7733, 0.0272, 0.8524], ["O", 0.1781, 0.0376, 0.923], ["O", 0.7084, 0.437, 0.9094], ["Ta", 0.2559, 0.0935, 0.7157], ["O", 0.4636, 0.9954, 0.6418], ["Ta", 0.0062, 0.6624, 0.6585], ["N", 0.0125, 0.4734, 0.8091], ["Ta", 0.3321, 0.4211, 0.8851], ["O", 0.9796, 0.281, 0.7572], ["Ta", 0.3024, 0.7006, 0.9241], ["O", 0.4797, 0.5662, 0.8075], ["O", 0.4785, 0.5975, 0.7038], ["Ta", 0.3711, 0.3947, 0.8215], ["Ta", 0.8001, 0.7438, 0.8782], ["N", 0.4708, 0.1952, 0.9118], ["Ta", 0.0995, 0.7494, 0.7486], ["O", 0.8774, 0.1671, 0.8211], ["Ta", 0.849, 0.5017, 0.9403], ["O", 0.9591, 0.6785, 0.6989], ["O", 0.7709, 0.0912, 0.9575], ["Ta", 0.1398, 0.6712, 0.8209], ["O", 0.3709, 0.2058, 0.9623], ["O", 0.7397, 0.5834, 0.8539], ["N", 0.4499, 0.3622, 0.8591], ["O", 0.7394, 0.8063, 0.7932], ["Mg", 0.8498, 0.9225, 0.6678], ["O", 0.4667, 0.0126, 0.96], ["O", 0.2185, 0.8511, 0.8491], ["N", 0.9637, 0.3741, 0.6921], ["Ta", 0.0069, 0.3046, 0.799], ["Ta", 0.3388, 0.0112, 0.9333], ["N", 0.0191, 0.5944, 0.8572], ["Mg", 0.5498, 0.7711, 0.8024], ["O", 0.2568, 0.4282, 0.8497], ["N", 0.686, 0.3733, 0.962], ["N", 0.1553, 0.3426, 0.6363], ["O", 0.0975, 0.6166, 0.9155], ["Ta", 0.7158, 0.9686, 0.9247], ["N", 0.3488, 0.6452, 0.9587], ["O", 0.1296, 0.2781, 0.9613], ["Ta", 0.8045, 0.6645, 0.7177], ["O", 0.6811, 0.4819, 0.7246], ["Ta", 0.8974, 0.8437, 0.8117], ["O", 0.9186, 0.7458, 0.7507], ["N", 0.8735, 0.6867, 0.6408], ["N", 0.961, 0.7674, 0.8998], ["O", 0.6348, 0.1887, 0.6898], ["Ta", 0.1645, 0.2006, 0.66], ["Mg", 0.0137, 0.8449, 0.9414], ["O", 0.7153, 0.0548, 0.8917], ["O", 0.0069, 0.0458, 0.6405], ["O", 0.1856, 0.6604, 0.683], ["Mg", 0.5959, 0.2799, 0.7217], ["O", 0.6635, 0.7976, 0.9606], ["Mg", 0.3579, 0.4006, 0.7158], ["O", 0.1859, 0.2734, 0.9032], ["Ta", 0.5644, 0.2897, 0.8762], ["O", 0.4913, 0.4683, 0.9132], ["N", 0.4883, 0.8268, 0.6909], ["O", 0.0437, 0.553, 0.7395], ["Ta", 0.8324, 0.4941, 0.833], ["O", 0.9633, 0.4577, 0.9612], ["O", 0.6732, 0.8323, 0.6426], ["N", 0.3124, 0.1805, 0.6418], ["Ta", 0.3973, 0.9437, 0.763], ["O", 0.1028, 0.0572, 0.6925], ["N", 0.4239, 0.2536, 0.6972], ["Ta", 0.415, 0.7182, 0.7278], ["O", 0.5139, 0.8379, 0.9246], ["O", 0.7434, 0.7573, 0.6934], ["Mg", 0.2061, 0.1517, 0.7797], ["O", 0.5193, 0.5078, 0.9628], ["O", 0.942, 0.6924, 0.8138], ["Ta", 0.4645, 0.1712, 0.6633], ["O", 0.9169, 0.0347, 0.9156], ["N", 0.362, 0.5964, 0.9015], ["O", 0.5198, 0.1361, 0.7521], ["N", 0.2276, 0.9603, 0.7452], ["O", 0.3902, 0.2615, 0.7988], ["N", 0.1831, 0.7687, 0.7834], ["Ta", 0.5275, 0.6822, 0.665], ["N", 0.4299, 0.0058, 0.802], ["O", 0.8725, 0.6617, 0.9601], ["N", 0.3522, 0.664, 0.6447]]}, "definitions": "The barrier for holes is the channel's valence edge less the insulator's, and that for electrons is the insulator's conduction edge less the channel's. By our own rule, the glass's valence edge passes over one filled level for every 20 anions, which in oxides usually puts it 0.2 to 0.7 eV under the highest, and with nitrogen can put it further. Its conduction edge passes over up to as many empty levels that are spread over fewer than ten atoms.", "run_times": ["r²SCAN and HSE06 on the channel's crystal (4 atoms): 11 s on 16 vCPUs (Intel Xeon).", "melt, quench and vibrations of the glass with PET-MAD, 6 runs (102 atoms): 1,471 to 2,422 s each on 4 vCPUs (AMD EPYC, Intel Xeon).", "r²SCAN relaxation of the glass in the DFT code, 6 runs (102 atoms): 153 to 672 s each on 16 vCPUs (AMD EPYC, Intel Xeon).", "levels of the glass in the DFT code, once with HSE06 and twice with dielectric-dependent PBE0, 6 runs (102 atoms): 241 to 508 s each on 16 vCPUs (AMD EPYC, Intel Xeon).", "melt and quench of the insulator on the channel with PET-MAD, 10 runs (286 atoms): 893 to 1,789 s each on 16 vCPUs (AMD EPYC, Intel Xeon).", "r²SCAN relaxation of the stack in the DFT code, 10 runs (376 atoms): 402 to 567 s each on 16 vCPUs (AMD EPYC, Intel Xeon)."]}